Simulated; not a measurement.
{"formula": "Sr5P8", "space_group": "C2/m", "property": "band gap under pressure", "method": {"name": "r²SCAN+rVV10, from cells of slightly less and more volume with the shape and atoms relaxed, at 0 K", "program": "dft", "known_error": "In our tests of r²SCAN on nine mostly stiff crystals without moments, the gap's dE/d ln V was on average 1.0 eV from the measured one and its dE/dP 7 meV per GPa, though a soft crystal's error per GPa can be many times that."}, "notes": ["The remaining notes are on the crystal's structure and ground state.", "The gap in r²SCAN+rVV10 is typically 20 to 30% too narrow, by our tests."], "structure": {"cell": {"a": 7.219, "b": 12.406, "c": 7.826, "beta": 108.19}, "sites": [["Sr", "2a", 0, 0, 0], ["Sr", "4g", 0, 0.3234, 0], ["Sr", "4h", 0, 0.1651, 0.5], ["P", "4i", 0.2891, 0, 0.7391], ["P", "4i", 0.4481, 0, 0.3393], ["P", "8j", 0.2245, 0.3527, 0.7352]], "relaxed_in": "r²SCAN+rVV10", "starting_structure": "a calculated one, made by putting other elements into a structure from the Materials Project or the Crystallography Open Database and relaxing it with the learned potential PET-OMat"}, "values": {"gap_slope_with_pressure_meV_per_GPa": null, "gap_slope_with_log_volume_eV": null, "least_direct_gap_slope_with_log_volume_eV": 1.42, "hydrostatic_bulk_modulus_GPa": 50.8}, "ground_state": {"method": "r²SCAN+rVV10", "program": "dft", "energy_above_hull_meV_per_atom": 5, "band_gap_eV": 1.41, "magnetic_order": "none"}, "notes_on_the_results": {"notes": ["With 2% less and more volume (steps of 0.02 in ln V), and the shape and atoms relaxed, the pressure changes by +1.06 and −0.97 GPa, which is a bulk modulus of 50.8 GPa. Each 1% of volume changes a by 0.33%, b by 0.33% and c by 0.36%, and the angles too.", "The r²SCAN+rVV10 gap changes by −29 meV when squeezed and by −39 meV when stretched. Those make no single slope, as the bottom of the conduction bands moves to another k-point when stretched. The squeezed side alone gives a dE/d ln V of 1.43 eV and the stretched side −1.96, and neither counts as a result.", "The least direct gap changes by −29 meV when squeezed and by +28 meV when stretched, so its dE/d ln V is 1.42 eV and its dE/dP is −27.9 meV per GPa."]}, "run_times": {"this_property": ["r²SCAN+rVV10 relaxation in a fixed cell, 7 runs (13 atoms, 120 k-points): from 12 s (2 steps) to 26 s (5 steps) on 16 vCPUs (AMD EPYC), summing to 2.2 min.", "r²SCAN+rVV10 single point with band energies, 3 runs (13 atoms, 30 k-points): from 9 s (bands at 61 k-points) to 20 s (bands at 60 k-points) on 16 vCPUs (AMD EPYC), summing to 40 s.", "Together these used 46 vCPU-minutes."]}}